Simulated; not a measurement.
{"formula": "HfZrAs", "space_group": "P-62m", "property": "orbital make-up of the electronic states", "method": {"name": "r²SCAN, with Löwdin's projections of the states", "program": "our DFT code", "known_error": "In our tests on 61 crystals, our DFT code and VASP agreed within 0.05 eV on a centre and 1 point on a share nine times in ten, but another choice of orbitals often changes a share by 10 to 60% of itself, and typically moves a centre by 0.1 eV, or by 0.3 for an early metal's d and 0.7 for a metal's p."}, "notes": ["Our DFT code projects the states on free atoms' orbitals, made orthogonal by Löwdin's method, and our own script averages over energy, so counts and shares are approximate.", "A shell's centre is the mean energy of the middle 80% of its filled states, over all its element's atoms, and its marks are the means around their 10% and 90% points. Its count includes its share of the bonds, so a formally empty shell has one too.", "Energies are from the Fermi level, and states are counted down to −17 eV. A shell may have gaps between its marks, so its centre is a mean and needn't be a level. Weight in a distant band can pull a mark far out, and the centre too.", "Densities of states are of both spins, and are converged to about 5%, except beside narrow peaks and in dips. Those at the Fermi level are averaged over about 0.1 eV, so beside a steep edge they take in its tail.", "The rest of the states lies in shells that aren't named, such as most elements' outer s, or in no orbital, as between the atoms. Most metals' empty p shells aren't projected on, so their neighbours' counts and shares take in part of that weight.", "These states are calculated without spin–orbit coupling, which would split Hf 5d."], "caution": "The crystal's structure or ground state is in some doubt; see the notes after the results.", "structure": {"cell": {"a": 7.273, "c": 3.812}, "sites": [["Hf", "3f", 0.254, 0, 0], ["Zr", "3g", 0.5904, 0, 0.5], ["As", "1b", 0, 0, 0.5], ["As", "2c", "1/3", "2/3", 0]], "relaxed_in": "r²SCAN", "starting_structure": "a calculated one from the Open Quantum Materials Database"}, "values": {"filled_shells": {"Hf 5d": {"electrons_per_atom": 3.2, "centre_eV": -2.71, "lower_mark_eV": -7.4, "upper_mark_eV": -0.8}, "Zr 4d": {"electrons_per_atom": 3.2, "centre_eV": -2.3, "lower_mark_eV": -6.1, "upper_mark_eV": -0.7}, "As 4s": {"electrons_per_atom": 1.4, "centre_eV": -12.5, "lower_mark_eV": -13.2, "upper_mark_eV": -10.7}, "As 4p": {"electrons_per_atom": 3.7, "centre_eV": -4.71, "lower_mark_eV": -6.2, "upper_mark_eV": -3.0}}, "states_at_the_fermi_level_per_eV_per_atom": 0.47, "mean_states_per_eV_per_atom_in_ranges_from_the_fermi_level": {"−1.5 to 0 eV": 0.5, "−0.3 to 0 eV": 0.34, "0 to 0.3 eV": 1.08, "0 to 1.5 eV": 0.72}, "shares_at_the_fermi_level_percent": {"Hf 5d": 49, "Zr 4d": 36, "As 4p": 6, "As 4s": 1, "the rest": 8}, "states_at_the_fermi_level_per_eV_per_atom_of_its_element": {"Hf 5d": 0.69, "Zr 4d": 0.51, "As 4s": 0.01, "As 4p": 0.087}}, "ground_state": {"method": "r²SCAN", "program": "our DFT code", "energy_above_hull_meV_per_atom": 39, "magnetic_order": "none"}, "notes_on_the_results": {"notes": ["Within 1.5 eV of the Fermi level the density of states, per eV and atom and averaged over about 0.1 eV, is highest (1.32) at +0.25 eV. It stays above half of that from +0.03 to +0.62 eV. Within 1.5 eV of the Fermi level it is lowest (0.22) at −0.70 eV.", "The remaining notes are on the crystal's structure and ground state.", "Another structure of this formula, one from Alexandria in space group Pnma, lies 23 meV per atom below the crystal.", "Spin–orbit coupling takes the ground state's density of states at the Fermi level from 0.47 to 0.62 per eV per atom. So large a change may come from a sharp peak, and is then unreliable."]}, "run_times": {"this_property": ["Our DFT code, r²SCAN single point with density of states (9 atoms, 324 k-points, 2,057-point k-mesh for the density of states): 43 s on 16 vCPUs (Intel Xeon)."]}}